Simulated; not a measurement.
{"subject": "A step of wet etching: the Si–Si bond of SiH₂(OH)–Si(SiH₃)₂GeH₃, attacked in water by F⁻, with 3 further water molecules", "context": "The cluster is a free molecule that stands for one site of SiGe, with no lattice to hold it. The etchant is met in ammonium fluoride and buffered HF. Clusters and etchants are crossed systematically, so this needn't be a workable etch, and one step's rate isn't a film's etch rate.", "cluster_smiles": "O[SiH2:1][Si:2]([SiH3])([SiH3])[GeH3]", "etchant_smiles": "[F-:3]", "numbered_atoms": "1 is the centre, 2 leaves it, and 3 or an atom like it attacks. Protons on N, O, S and halogens are free to move, so the names are of the starting forms.", "total_charge": -1, "method": {"search": "A learned potential (OrbMol-v2), with a correction for the solvent that we fitted to DFT, searched at random for the complexes, intermediates and saddles, with protons passing directly or by way of the other molecules. It kept only paths on which the named etchant breaks the named bond, though a water may bind the centre too, and which leave the cluster's other bonds whole. So an attack by another of the molecules, on another bond or on a capping group may be faster. Most of that search ran on a quicker network that we taught to copy the potential, which then refined the lowest. All structures are closed shells, so no path by way of radicals, or of the solid's own electrons and holes, was searched.", "structures_and_vibrations": "B3LYP-D4 in PySCF, in a C-PCM continuum of water with SMD's radii (but at least 2 Å for metals), then converged the lowest candidates, followed each saddle downhill to both its ends by relaxations in short steps, and gave the vibrations, by differences of its forces. Its basis is def2-SVP on H to F, and def2-TZVP on heavier atoms without the main groups' f functions, with diffuse functions on N, chalcogens and halogens. Every structure, vibration and energy here is from DFT or beyond. ", "energies": "Final energies are single points by PySCF, in the def2-TZVPD basis with density fitting, in SMD's continuum of water at 25 °C, with SMD18's radii for Br and I and at least 2 Å for each metal. Elements past Kr have def2's scalar-relativistic core potentials, and there is no other relativity, no spin–orbit coupling and no counterpoise correction. The second continuum is C-PCM, with 1.2 times the van der Waals radii (1.32 Å for H, and at least 2.4 Å for metals) and no surface tensions. The values in a vacuum are on the same structures. There most ions with two or more negative charges don't bind their last electrons, which only the basis holds in. CCSD(T) is a composite estimate of its basis limit in a vacuum, with ωB97M-V's solvation energy added: Hartree–Fock in quadruple zeta, MP2's correlation extrapolated from triple and quadruple zeta (both by PySCF), and Psi4's DLPNO-CCSD(T) less its local MP2 in triple zeta, with its normal cut-offs, but for a tight one on pairs and looser ones on triples. The bases are jun-cc-pV(n+d)Z for H, B to F and Al to Cl, cc-pwCVnZ for the d block, and aug-cc-pwCVnZ less its highest diffuse shell for the heavier p block, with core potentials from Cu on. The d block's outer cores and the heavier p block's d shells are correlated, and other cores are frozen. On 14 small reactions of ours, the local approximation was 0.014 eV (0.6% of their mean size) from canonical CCSD(T) on average, and at most 0.04 eV (3%), and bound every complex a little too weakly.", "charges_and_bond_orders": "Charges, Wiberg's bond orders (both in intrinsic atomic orbitals) and frontier levels are ωB97M-V's in SMD. Atoms are numbered by their lines in that point's own structure, and angles are in degrees.", "free_energies": "A free energy adds to each method's energy the zero-point and thermal terms of a rigid rotor and harmonic oscillator, with Grimme's free-rotor entropy for soft modes, at 1 mol/L. Each state is the lowest arrangement that was found for it, with no symmetry number or entropy of conformers, so values are for one bond. Changes of conformer and of hydrogen bonds, the moves of protons away from an intermediate's centre or within the reactants' and products' complexes, and a metal's uptake of water are all taken to be fast.", "barriers_and_rates": "The barrier is the largest rise in free energy along the path, from the separate reactants, their complex, or any intermediate that is reached before that rise's top. B3LYP-D4, with estimated thermal terms, judges which minima off the path are so reached. But where such a minimum seemed deep enough to raise the barrier, and its way in lay within about 30 kJ/mol of that top, ωB97M-V at 25 °C settles it for all methods. Every method's barrier is along the path that is lowest by ωB97M-V, which needn't be its own lowest. Rates are Eyring's, with no tunnelling or recrossing. The continuum is that of pure water at 25 °C at every temperature, which is a rough stand-in for a hot or concentrated bath, and its own entropy is counted in the energy. Bringing molecules together costs a gas's entropy here, so a barrier from the separate reactants probably grows too fast with temperature, by roughly 15 kJ/mol in 100 K, and these rates give no reliable activation energy."}, "known_errors": "These calculations missed their check against measurements, in every method. On 31 measured rates of molecules in water, ωB97M-V's barriers are 13 kJ/mol (17%) off on average, which is over a hundredfold in rate. It orders 49 of 53 clearly different pairs of molecules' rates rightly, but its differences are about as far off as the measured ones are large. Against 19 etch rates of Si, Ge and their compounds, each taken as one site's barrier, it's 27 kJ/mol (30%) off, and orders only 16 of 21 clear pairs rightly, so it doesn't predict selectivities. Its 22 activation energies are 30 kJ/mol (51%) too low on average. No molecule tested an oxidation, fluoride's attack on Si, or any bond of Si or Ge but Si–O, and nothing tested HfO₂, ZrO₂, a low-k film or any III–V compound but AlN. For Si–Si and Si–H bonds, ωB97M-V's barriers are 4 kJ/mol (5%) off on average against five etch rates of silicon, in baths with no oxidant. In our own tests, three new searches in place of the one, with an earlier and less thorough way of following them up, moved 102 barriers by 4 kJ/mol (6%) on average, 13 of them by over 10, and by at most 26. Converging and vibrating the structures again in a triple-zeta basis on every atom moved 21 smaller cases' barriers by 1.2 kJ/mol (1.4%) on average, and by at most 4. The forces leave out the grid's response. Adding it, on a finer grid, moved 34 structures' free energies by 0.3 kJ/mol on average (0.4% of a typical barrier), and by at most 3.", "separate_reactants": {"about": "The zero of every level is the cluster alone at 1 mol/L, and the etchant together with its waters at 1 mol/L, each in the continuum.", "cluster": {"centre": "Si2", "centre's_charge": 0.91, "centre's_neighbours": [{"atoms": "Si2–Si3", "group": "Si(Ge)(Si)(Si), which leaves", "length_ang": 2.344, "bond_order": 0.94, "charge": -0.2}, {"atoms": "Si2–O1", "group": "OH", "length_ang": 1.67, "bond_order": 0.75, "charge": -0.91, "hydrogen_bonds_accepted": 0, "angle_from_the_leaving_atom": 111}, {"atoms": "Si2–H8", "group": "H", "length_ang": 1.489, "bond_order": 0.9, "charge": -0.17, "angle_from_the_leaving_atom": 110}, {"atoms": "Si2–H9", "group": "H", "length_ang": 1.483, "bond_order": 0.93, "charge": -0.15, "angle_from_the_leaving_atom": 112}], "highest_filled_eV": -9.408, "lowest_empty_eV": 0.672}, "etchant_with_its_waters": {"molecules": "F⁻ + 3 H₂O", "highest_filled_eV": -11.043, "imaginary_modes_counted_as_real_per_cm": ["44i"]}}, "mechanism": "associative: the centre takes a new group, and the bond breaks afterwards", "lowest_path_found": [{"point": "the reactants' complex", "molecules": "GeSi₄H₁₂O + F⁻ + 3 H₂O", "free_energy_at_25_C_kJ_per_mol": {"ωB97M-V": 19.0, "PBE0-D3(BJ)": 15.0, "r²SCAN-D4": 13.5, "LC-ωPBE-D3(BJ)": 21.6, "ωB97M-V in C-PCM": 21.4}, "energy_without_thermal_terms_by_ωB97M-V_kJ_per_mol": -47.0, "centre": "Si2", "centre's_charge": 0.9, "centre's_neighbours": [{"atoms": "Si2–Si3", "group": "Si(Ge)(Si)(Si), which leaves", "length_ang": 2.351, "bond_order": 0.93, "charge": -0.21}, {"atoms": "Si2–O1", "group": "OH", "length_ang": 1.654, "bond_order": 0.77, "charge": -0.92, "hydrogen_bonds_accepted": 1, "angle_from_the_leaving_atom": 112}, {"atoms": "Si2–H12", "group": "H", "length_ang": 1.489, "bond_order": 0.91, "charge": -0.17, "angle_from_the_leaving_atom": 109}, {"atoms": "Si2–H13", "group": "H", "length_ang": 1.487, "bond_order": 0.92, "charge": -0.16, "angle_from_the_leaving_atom": 109}], "imaginary_modes_counted_as_real_per_cm": ["22i"]}, {"point": "saddle 1", "what": "Between the two ends of its descents, Si2–F7 forms.", "unstable_mode_per_cm": "97i", "that_mode_mostly_changes": ["Si2–F7"], "free_energy_at_25_C_kJ_per_mol": {"ωB97M-V": 33.5, "PBE0-D3(BJ)": 41.2, "r²SCAN-D4": 33.5, "LC-ωPBE-D3(BJ)": 44.3, "ωB97M-V in C-PCM": 31.7}, "energy_without_thermal_terms_by_ωB97M-V_kJ_per_mol": -38.2, "centre": "Si2", "centre's_charge": 0.95, "centre's_neighbours": [{"atoms": "Si2–Si3", "group": "Si(Ge)(Si)(Si), which leaves", "length_ang": 2.35, "bond_order": 0.91, "charge": -0.18}, {"atoms": "Si2–O1", "group": "OH", "length_ang": 1.686, "bond_order": 0.72, "charge": -0.91, "hydrogen_bonds_accepted": 0, "angle_from_the_leaving_atom": 120}, {"atoms": "Si2–F7", "group": "F", "length_ang": 2.133, "bond_order": 0.2, "charge": -0.66, "hydrogen_bonds_accepted": 2, "angle_from_the_leaving_atom": 83}, {"atoms": "Si2–H12", "group": "H", "length_ang": 1.487, "bond_order": 0.88, "charge": -0.19, "angle_from_the_leaving_atom": 116}, {"atoms": "Si2–H13", "group": "H", "length_ang": 1.519, "bond_order": 0.83, "charge": -0.25, "angle_from_the_leaving_atom": 99}], "other_imaginary_modes_counted_as_real_per_cm": ["10i"]}, {"point": "intermediate 1", "what": "an adduct", "molecules": "GeSi₄H₁₂OF⁻ + 3 H₂O", "free_energy_at_25_C_kJ_per_mol": {"ωB97M-V": 28.7, "PBE0-D3(BJ)": 37.1, "r²SCAN-D4": 31.6, "LC-ωPBE-D3(BJ)": 38.6, "ωB97M-V in C-PCM": 26.2}, "energy_without_thermal_terms_by_ωB97M-V_kJ_per_mol": -50.9, "centre": "Si2", "centre's_charge": 0.97, "centre's_neighbours": [{"atoms": "Si2–Si3", "group": "Si(Ge)(Si)(Si), which leaves", "length_ang": 2.375, "bond_order": 0.89, "charge": -0.19}, {"atoms": "Si2–O1", "group": "OH", "length_ang": 1.803, "bond_order": 0.53, "charge": -0.92, "hydrogen_bonds_accepted": 1, "angle_from_the_leaving_atom": 96}, {"atoms": "Si2–F7", "group": "F", "length_ang": 1.85, "bond_order": 0.36, "charge": -0.67, "hydrogen_bonds_accepted": 1, "angle_from_the_leaving_atom": 86}, {"atoms": "Si2–H12", "group": "H", "length_ang": 1.484, "bond_order": 0.9, "charge": -0.19, "angle_from_the_leaving_atom": 125}, {"atoms": "Si2–H13", "group": "H", "length_ang": 1.491, "bond_order": 0.9, "charge": -0.2, "angle_from_the_leaving_atom": 115}]}, {"point": "saddle 2", "what": "Between the two ends of its descents, Si2–Si3 breaks.", "unstable_mode_per_cm": "39, which isn't imaginary", "that_mode_mostly_changes": ["Si2–Si3"], "free_energy_at_25_C_kJ_per_mol": {"ωB97M-V": 26.2, "PBE0-D3(BJ)": 30.2, "r²SCAN-D4": 24.9, "LC-ωPBE-D3(BJ)": 46.8, "ωB97M-V in C-PCM": 17.8}, "energy_without_thermal_terms_by_ωB97M-V_kJ_per_mol": -54.1, "note": "By ωB97M-V, with the thermal terms, it lies under a neighbouring minimum, and so is no barrier from that side.", "centre": "Si2", "centre's_charge": 1.19, "centre's_neighbours": [{"atoms": "Si2–Si3", "group": "Si(Ge)(Si)(Si), which leaves", "length_ang": 2.628, "bond_order": 0.59, "charge": -0.31}, {"atoms": "Si2–O1", "group": "OH", "length_ang": 1.68, "bond_order": 0.7, "charge": -0.9, "hydrogen_bonds_accepted": 1, "angle_from_the_leaving_atom": 93}, {"atoms": "Si2–F7", "group": "F", "length_ang": 1.722, "bond_order": 0.45, "charge": -0.68, "hydrogen_bonds_accepted": 0, "angle_from_the_leaving_atom": 173}, {"atoms": "Si2–H12", "group": "H", "length_ang": 1.486, "bond_order": 0.85, "charge": -0.21, "angle_from_the_leaving_atom": 89}, {"atoms": "Si2–H13", "group": "H", "length_ang": 1.489, "bond_order": 0.84, "charge": -0.22, "angle_from_the_leaving_atom": 81}]}, {"point": "intermediate 2", "what": "an intermediate with the bond broken and a new group on the centre", "molecules": "GeSi₃H₉⁻ + SiH₃OF + 3 H₂O", "free_energy_at_25_C_kJ_per_mol": {"ωB97M-V": 10.3, "PBE0-D3(BJ)": 20.5, "r²SCAN-D4": 14.0, "LC-ωPBE-D3(BJ)": 44.4, "ωB97M-V in C-PCM": 0.0}, "energy_without_thermal_terms_by_ωB97M-V_kJ_per_mol": -65.7, "centre": "Si2", "centre's_charge": 1.44, "centre's_neighbours": [{"atoms": "Si2–Si3", "group": "Si(Ge)(Si)(Si), which leaves", "length_ang": 4.463, "bond_order": 0, "charge": -0.47}, {"atoms": "Si2–O1", "group": "OH", "length_ang": 1.626, "bond_order": 0.81, "charge": -0.91, "hydrogen_bonds_accepted": 1, "angle_from_the_leaving_atom": 70}, {"atoms": "Si2–F7", "group": "F", "length_ang": 1.631, "bond_order": 0.6, "charge": -0.6, "hydrogen_bonds_accepted": 0, "angle_from_the_leaving_atom": 138}, {"atoms": "Si2–H12", "group": "H", "length_ang": 1.472, "bond_order": 0.89, "charge": -0.19, "angle_from_the_leaving_atom": 115}, {"atoms": "Si2–H13", "group": "H", "length_ang": 1.474, "bond_order": 0.87, "charge": -0.2, "angle_from_the_leaving_atom": 46}]}, {"point": "saddle 3", "what": "Between the two ends of its descents, H11 moves from O1 to Si3.", "unstable_mode_per_cm": "1190i", "that_mode_mostly_changes": ["O1–H11", "Si3–H11"], "free_energy_at_25_C_kJ_per_mol": {"ωB97M-V": 25.9, "PBE0-D3(BJ)": 29.2, "r²SCAN-D4": 12.9, "LC-ωPBE-D3(BJ)": 48.5, "ωB97M-V in C-PCM": 20.1}, "energy_without_thermal_terms_by_ωB97M-V_kJ_per_mol": -34.3, "centre": "Si2", "centre's_charge": 1.42, "centre's_neighbours": [{"atoms": "Si2–Si3", "group": "Si(Ge)(Si)(Si), which leaves", "length_ang": 4.118, "bond_order": 0, "charge": -0.3}, {"atoms": "Si2–O1", "group": "OH", "length_ang": 1.61, "bond_order": 0.88, "charge": -0.96, "hydrogen_bonds_accepted": 2, "angle_from_the_leaving_atom": 41}, {"atoms": "Si2–F7", "group": "F", "length_ang": 1.638, "bond_order": 0.59, "charge": -0.61, "hydrogen_bonds_accepted": 0, "angle_from_the_leaving_atom": 106}, {"atoms": "Si2–H12", "group": "H", "length_ang": 1.479, "bond_order": 0.88, "charge": -0.2, "angle_from_the_leaving_atom": 146}, {"atoms": "Si2–H13", "group": "H", "length_ang": 1.481, "bond_order": 0.87, "charge": -0.22, "angle_from_the_leaving_atom": 75}], "other_changing_bonds": [{"atoms": "O1–H11", "length_ang": 1.264, "bond_order": 0.37}, {"atoms": "Si3–H11", "length_ang": 1.826, "bond_order": 0.54}]}, {"point": "the products' complex", "molecules": "GeSi₃H₁₀ + SiH₂OF⁻ + 3 H₂O", "free_energy_at_25_C_kJ_per_mol": {"ωB97M-V": -50.7, "PBE0-D3(BJ)": -28.8, "r²SCAN-D4": -47.3, "LC-ωPBE-D3(BJ)": -30.1, "ωB97M-V in C-PCM": -52.1}, "energy_without_thermal_terms_by_ωB97M-V_kJ_per_mol": -117.2, "centre": "Si2", "centre's_charge": 1.4, "centre's_neighbours": [{"atoms": "Si2–Si3", "group": "SiH(Ge)(Si)(Si), which leaves", "length_ang": 4.621, "bond_order": 0, "charge": 0.04}, {"atoms": "Si2–O1", "group": "O", "length_ang": 1.583, "bond_order": 1.01, "charge": -1.08, "hydrogen_bonds_accepted": 2}, {"atoms": "Si2–F7", "group": "F", "length_ang": 1.649, "bond_order": 0.56, "charge": -0.62, "hydrogen_bonds_accepted": 0}, {"atoms": "Si2–H12", "group": "H", "length_ang": 1.488, "bond_order": 0.84, "charge": -0.24}, {"atoms": "Si2–H13", "group": "H", "length_ang": 1.49, "bond_order": 0.85, "charge": -0.23}], "imaginary_modes_counted_as_real_per_cm": ["18i"]}], "barrier": {"at_25_C_kJ_per_mol": {"ωB97M-V": 33.5, "PBE0-D3(BJ)": 41.2, "r²SCAN-D4": 33.5, "LC-ωPBE-D3(BJ)": 48.5, "ωB97M-V in C-PCM": 31.7}, "range_over_the_methods_kJ_per_mol": 16.8, "that_range_as_percent_of_ωB97M-V's_barrier": 50, "by_ωB97M-V_it_runs": "from the separate reactants to saddle 1", "its_parts_by_ωB97M-V_kJ_per_mol": {"energy_in_a_vacuum": -119.2, "the_continuum": 81.0, "zero_point_energy": 12.6, "thermal_enthalpy": -3.2, "minus_T_times_entropy": 62.3}, "the_same_rise_by_the_structures'_B3LYP-D4_kJ_per_mol": 52.3}, "rates": [{"celsius": 25, "barrier_by_ωB97M-V_kJ_per_mol": 33.5, "log10_of_the_rate_per_second_with_1_mol_per_L_of_etchant": {"ωB97M-V": 6.9, "PBE0-D3(BJ)": 5.6, "r²SCAN-D4": 6.9, "LC-ωPBE-D3(BJ)": 4.3, "ωB97M-V in C-PCM": 7.2}, "log10_of_the_dilute_rate_constant_from_the_separate_reactants_by_ωB97M-V_L_per_mol_s": 6.9}, {"celsius": 80, "barrier_by_ωB97M-V_kJ_per_mol": 44.5, "log10_of_the_rate_per_second_with_1_mol_per_L_of_etchant": {"ωB97M-V": 6.3, "PBE0-D3(BJ)": 5.1, "r²SCAN-D4": 6.3, "LC-ωPBE-D3(BJ)": 4.0, "ωB97M-V in C-PCM": 6.5}}], "net_reaction": {"about": "That bond's reaction with the neutral reagent, between separate molecules in the continuum with no explicit water, each at 1 mol/L but for water, which is pure. Against eight measured equilibria, ωB97M-V's net reactions are 28 kJ/mol (109%) too favourable for the four in which HF replaces a borate's OH, and 6 (47%) off on average for the rest. Against the NBS tables (Wagman et al., J. Phys. Chem. Ref. Data 11, Suppl. 2, 1982), ωB97M-V in SMD hydrates a lone HF 14 kJ/mol (43%) too weakly, and a water 4 kJ/mol (16%) too strongly, which by itself makes the side with HF too high.", "smiles": "F + O[SiH2][Si]([SiH3])([SiH3])[GeH3] >> O[SiH2]F + [SiH3][SiH]([SiH3])[GeH3]", "free_energy_at_25_C_kJ_per_mol": {"ωB97M-V": -137.3, "PBE0-D3(BJ)": -113.3, "r²SCAN-D4": -131.1, "LC-ωPBE-D3(BJ)": -120.1, "CCSD(T)": -132.6, "ωB97M-V in C-PCM": -139.6}, "energy_without_thermal_terms_by_ωB97M-V_kJ_per_mol": -127.2}, "other_saddles_or_held_points": {"about": "These are the structures' own B3LYP-D4 energies, with no thermal terms, above the reactants' complex. None is on the paths above.", "list": [{"between": ["intermediate 2", "an intermediate with the bond broken and a new group on the centre"], "is_a_saddle": true, "energy_kJ_per_mol": 50.5, "changing_bonds_ang": ["O–H 1.46", "O–H 1.16", "O–H 1.05", "O–H 1.28"]}, {"between": ["the products' complex", "an intermediate with the bond broken and a new group on the centre"], "is_a_saddle": true, "energy_kJ_per_mol": 55.4, "changing_bonds_ang": ["Si–H 1.89", "O–H 1.20"]}]}, "starts_in_the_search": 9857, "doubts": ["Some of these results are doubtful; see the notes after them."], "series": ["SiH₂(OH) bound to a larger piece of Si or SiGe, in which what changes is the group that leaves", "SiH₂(OH)–Si(SiH₃)₂GeH₃ with each etchant"], "structures_ang": {"the separate cluster": ["O -2.854 1.189 0.483", "Si -1.349 1.243 1.203", "Si 0.197 -0.092 0.053", "Si 2.284 0.007 1.115", "Si -0.576 -2.304 0.003", "Ge 0.383 0.737 -2.188", "H -2.910 1.343 -0.472", "H -0.854 2.646 1.270", "H -1.579 0.760 2.586", "H 2.190 -0.510 2.506", "H 3.279 -0.813 0.375", "H 2.776 1.410 1.167", "H -0.735 -2.834 1.384", "H -1.895 -2.376 -0.681", "H 0.379 -3.178 -0.728", "H 0.955 2.170 -2.187", "H 1.315 -0.161 -3.027", "H -1.004 0.766 -2.863"], "the reactants' complex": ["O -0.715 -1.653 1.304", "Si 0.777 -1.693 0.592", "Si 1.006 -0.085 -1.108", "Si 3.275 0.178 -1.628", "Si -0.122 -0.785 -3.038", "Ge 0.112 2.033 -0.442", "F -1.131 0.051 3.064", "O -3.487 0.715 2.035", "O -3.074 -1.188 -0.064", "O 1.128 1.329 3.322", "H -0.877 -0.954 2.038", "H 1.844 -1.495 1.610", "H 0.943 -3.046 -0.002", "H 4.028 0.665 -0.441", "H 3.453 1.163 -2.729", "H 3.875 -1.113 -2.061", "H 0.124 0.157 -4.163", "H -1.590 -0.843 -2.801", "H 0.333 -2.139 -3.454", "H 0.019 2.976 -1.661", "H -1.297 1.877 0.161", "H 1.022 2.710 0.606", "H -2.618 0.526 2.470", "H -3.470 0.127 1.251", "H -2.204 -1.405 0.347", "H -2.852 -0.790 -0.919", "H 1.243 1.822 2.496", "H 0.256 0.861 3.213"], "saddle 1": ["O 0.797 0.871 2.862", "Si 0.366 1.739 1.482", "Si 1.080 0.997 -0.630", "Si -0.597 0.078 -1.976", "Si 2.743 -0.624 -0.324", "Ge 2.119 2.794 -1.826", "F -1.033 0.142 1.281", "O -0.649 -2.442 1.350", "O -3.585 -0.285 0.596", "O -3.054 -3.058 0.183", "H 0.257 0.073 2.968", "H -0.888 2.539 1.515", "H 1.388 2.841 1.702", "H -0.984 -1.288 -1.539", "H -0.141 -0.023 -3.392", "H -1.813 0.934 -1.968", "H 2.196 -1.840 0.338", "H 3.843 -0.100 0.532", "H 3.343 -1.050 -1.619", "H 2.617 2.345 -3.219", "H 3.337 3.353 -1.056", "H 1.138 3.969 -2.048", "H 0.134 -2.650 0.818", "H -0.728 -1.451 1.313", "H -3.531 -1.248 0.423", "H -2.660 -0.049 0.845", "H -2.163 -2.929 0.597", "H -3.532 -3.638 0.794"], "intermediate 1": ["O 1.906 1.431 1.020", "Si 0.147 1.707 0.736", "Si -0.036 0.267 -1.144", "Si -1.501 -1.547 -0.930", "Si -0.853 1.488 -2.969", "Ge 2.041 -0.672 -1.888", "F -1.689 1.898 0.605", "O 1.945 -1.101 1.952", "O -2.760 -0.032 2.263", "O -0.541 -1.604 3.049", "H 2.486 1.610 0.265", "H -0.093 1.297 2.141", "H 0.284 3.155 0.405", "H -2.914 -1.113 -0.770", "H -1.434 -2.394 -2.155", "H -1.150 -2.416 0.224", "H -2.208 2.042 -2.699", "H 0.041 2.636 -3.289", "H -0.951 0.651 -4.198", "H 1.941 -1.211 -3.335", "H 3.181 0.374 -1.870", "H 2.501 -1.855 -1.002", "H 2.008 -0.175 1.586", "H 2.097 -1.676 1.187", "H -2.419 0.669 1.668", "H -1.966 -0.554 2.513", "H 0.337 -1.404 2.638", "H -0.403 -1.472 3.998"], "saddle 2": ["O -0.863 1.710 1.293", "Si -1.523 0.286 1.892", "Si -0.758 -1.131 -0.184", "Si -1.227 -3.381 0.296", "Si -1.404 -1.041 -2.439", "Ge 1.639 -1.194 -0.367", "F -1.949 1.062 3.369", "O 2.388 2.946 -0.582", "O 1.833 1.960 1.923", "O -0.211 2.364 -1.266", "H -0.680 1.790 0.325", "H -2.930 -0.076 1.581", "H -0.636 -0.681 2.595", "H -0.589 -4.373 -0.621", "H -2.693 -3.669 0.250", "H -0.783 -3.755 1.673", "H -0.969 0.232 -3.096", "H -0.861 -2.133 -3.304", "H -2.888 -1.090 -2.601", "H 2.242 -2.496 -0.966", "H 2.207 -0.040 -1.232", "H 2.313 -1.037 1.025", "H 2.537 3.901 -0.508", "H 2.278 2.629 0.349", "H 0.860 1.880 1.784", "H 2.153 1.043 1.925", "H 0.745 2.576 -1.129", "H -0.234 1.717 -1.987"], "intermediate 2": ["O 0.022 -0.099 2.702", "Si 0.948 1.234 2.802", "Si 0.828 -0.204 -1.422", "Si 2.477 1.363 -2.022", "Si 0.069 -0.556 -3.622", "Ge -0.852 1.447 -0.886", "F 1.932 1.095 4.096", "O 0.701 -2.188 1.306", "O -2.623 -0.469 1.935", "O -1.929 -3.016 1.121", "H 0.342 -0.919 2.195", "H 0.089 2.395 3.084", "H 1.850 1.393 1.647", "H 3.069 2.055 -0.833", "H 3.643 0.720 -2.709", "H 2.063 2.476 -2.939", "H -0.196 0.658 -4.462", "H 1.032 -1.371 -4.428", "H -1.213 -1.330 -3.664", "H -2.275 0.831 -0.702", "H -1.080 2.609 -1.903", "H -0.593 2.182 0.464", "H 0.844 -1.736 0.433", "H -0.195 -2.598 1.221", "H -2.738 0.044 1.118", "H -1.723 -0.224 2.248", "H -2.218 -3.651 1.794", "H -2.275 -2.141 1.426"], "saddle 3": ["O 0.342 -2.121 0.050", "Si 1.068 -3.157 -0.945", "Si -0.026 0.812 -0.842", "Si 0.869 1.515 -2.895", "Si -2.222 1.643 -0.902", "Ge 1.020 2.308 0.728", "F 2.681 -3.182 -0.662", "O -2.213 -1.997 1.193", "O 1.223 -1.138 2.445", "O -1.247 -0.027 2.989", "H 0.187 -0.939 -0.371", "H 0.626 -4.552 -0.722", "H 0.944 -2.753 -2.364", "H 0.240 0.806 -4.050", "H 0.713 2.975 -3.169", "H 2.333 1.232 -2.983", "H -2.885 1.512 0.429", "H -3.077 0.897 -1.872", "H -2.333 3.085 -1.279", "H 0.137 2.553 1.981", "H 1.360 3.718 0.174", "H 2.358 1.735 1.271", "H -1.356 -2.152 0.739", "H -1.995 -1.283 1.832", "H 0.972 -1.546 1.579", "H 1.859 -0.443 2.214", "H -1.253 0.855 2.586", "H -0.325 -0.355 2.848"], "the products' complex": ["O 0.699 -2.597 0.671", "Si 2.120 -2.593 -0.027", "Si -0.164 1.367 -0.700", "Si -0.182 2.375 -2.816", "Si -1.723 2.438 0.684", "Ge 2.014 1.615 0.258", "F 2.091 -1.799 -1.472", "O -1.603 -2.848 -0.580", "O -0.185 -0.958 2.521", "O -2.730 -1.135 1.349", "H -0.501 -0.072 -0.839", "H 3.171 -1.871 0.738", "H 2.618 -3.944 -0.410", "H 0.183 3.811 -2.691", "H 0.799 1.723 -3.725", "H -1.527 2.291 -3.446", "H -3.115 2.225 0.205", "H -1.450 3.901 0.672", "H -1.625 1.962 2.088", "H 3.111 1.051 -0.668", "H 2.117 0.897 1.619", "H 2.303 3.114 0.487", "H -0.702 -2.803 -0.132", "H -1.885 -3.769 -0.491", "H 0.214 -1.556 1.814", "H 0.288 -0.117 2.436", "H -2.450 -1.745 0.630", "H -1.887 -0.963 1.825"]}, "notes_on_the_results": {"doubts": ["For saddle 2: the surface is so flat that the vibrations don't confirm it as a saddle."]}, "run_times": ["search by a learned potential (OrbMol-v2) plus a model of solvation (28 atoms): 758 s on 32 vCPUs (AMD EPYC).", "convergence of saddles, with the descents to their ends, by B3LYP-D4 in C-PCM water, in PySCF, 5 runs (28 atoms): 490 to 986 s each on 16 vCPUs (AMD EPYC).", "relaxation of the lowest candidates by B3LYP-D4 in C-PCM water, in PySCF, 4 runs (28 atoms): 422 to 572 s each on 16 vCPUs (AMD EPYC).", "vibrations by B3LYP-D4 in C-PCM water, in PySCF, 7 runs (28 atoms): 520 to 960 s each on 32 vCPUs (AMD EPYC, Intel Xeon).", "def2-TZVPD single points in PySCF, in four functionals in SMD water, and in ωB97M-V also in C-PCM and a vacuum, 14 runs (2 to 28 atoms): 11 to 1,186 s each on 4 vCPUs (AMD EPYC, Intel Xeon).", "search by a learned potential (OrbMol-v2) plus a model of solvation, 3 runs (10 to 18 atoms): 30 to 170 s each on 16 vCPUs (AMD EPYC, Intel Xeon).", "relaxation of the lowest candidates by B3LYP-D4 in C-PCM water, in PySCF (18 atoms): 177 s on 8 vCPUs (AMD EPYC).", "vibrations by B3LYP-D4 in C-PCM water, in PySCF, 2 runs (14 to 18 atoms): 124 to 247 s each on 16 vCPUs (AMD EPYC).", "relaxation of the lowest candidates by B3LYP-D4 in C-PCM water, in PySCF, 4 runs (2 to 14 atoms): 12 to 149 s each on 4 vCPUs (AMD EPYC, Intel Xeon).", "vibrations by B3LYP-D4 in C-PCM water, in PySCF, 3 runs (2 to 10 atoms): 7 to 75 s each on 4 vCPUs (AMD EPYC, Intel Xeon).", "search by a learned potential (OrbMol-v2) plus a model of solvation, 2 runs (2 to 6 atoms): 11 to 99 s each on 4 vCPUs (AMD EPYC)."]}